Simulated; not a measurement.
{"step": "Hf(CH3O)(MeCp)2(NH)* + H* → Hf(MeCp)2(NH)* + CH3OH*", "abbreviations": {"MeCp": "methylcyclopentadienyl, C6H7"}, "face": "HfN(100)", "about": "Part of a network of reactions for the thermal atomic layer deposition of HfN on itself. The slab was cut from the crystal at rev-vdW-DF2's lattice (a = 4.529 Å), and is 6.9 Å thick, with its lowest 50% of atoms held and Hf and N outermost. In rev-vdW-DF2 it had the lowest surface energy of 6 endings with the film's own formula, of 6 low-index faces that aren't polar, each in its smallest cell. In rev-vdW-DF2's tests of this slab with Cl, CO and an adatom, a finer k-mesh than the energies' moved an energy of adsorption by up to 0.02 eV (1.1%), a wider cell (where the site was the same) by 0.01 eV (0.6%), and more held layers by 0.07 eV (3.0%), where the percentages are of those energies' mean size. Its low work function can bring the program's warning of density in the vacuum, but 7.5 Å more vacuum moved the energies of NH₃, NH₂ and Br by at most 0.001 eV (0.1% of their binding). Vibrations are taken on a rigid slab, so by the reduced mass the stretch of a bond to one of its N, other than H's, can be a quarter or more too low.", "method": "Plane-wave PAW DFT in our DFT code. rev-vdW-DF2 made the structures and vibrations, from starts that learned potentials proposed, and r²SCAN+rVV10, optB88-vdW and RPBE are single points on those structures. optB88-vdW is close kin to rev-vdW-DF2, so their agreement shows little, and RPBE has no dispersion, so it binds large fragments too weakly. A star marks what is adsorbed. Each fragment is alone in its cell on a clean face, where a film that grows is crowded and rough. Energies are electronic, with no zero-point energy unless they say so. The slab is Hf60N60, with its lowest 60 atoms held, in a cell of 1.54 nm² by 27.5 Å, with a dipole correction. Its k-mesh is 2×2 shifted for structures and 3×3 shifted for energies, which are extrapolated from a Gaussian smearing of 0.2 eV. Each energy had a search for lower electronic states. rev-vdW-DF2's also tested for a magnet, and the other methods have spin only where it found one. Wavenumbers are with the slab held still, so by the reduced mass the stretch of a bond to one of its atoms is too low, by up to about half where that atom is much the lighter. Reactants and products are each at their lowest found, and apart, from runs that aren't among those timed here. Atoms count as bonded within 1.22 times the sum of their covalent radii plus 0.1 Å, and hollows of different stacking aren't told apart.", "search": "The learned potential PET-MAD began 18 scans and 40 guesses with the bonds half made, and refined the lowest, which it also tried at 24 other places. Another learned potential climbed from 32 copies of the lowest tops. DFT tried 3 of the lowest paths, and a lower one may exist. Moves between sites and conformers are taken to be faster than the step. One calculator jumped between all these structures, which is the likely cause of any warning on its trajectory's energy.", "known_errors": ["Against 15 barriers of small molecules on Ru, Rh, Ir and NiAl, derived from measurements (three are those of functionals that match molecular beams, one of them RPBE), the mean absolute error was 0.41 eV (46% of the mean size) in rev-vdW-DF2, 0.50 (55%) in r²SCAN+rVV10, 0.35 (39%) in optB88-vdW and 0.16 (18%) in RPBE. On average rev-vdW-DF2 put the 7 from the gas 0.56 eV (77%) too low, the 5 splittings on the surface 0.29 eV (31%) too low and the 3 recombinations 0.28 eV (22%) too high. In rev-vdW-DF2, 29 differences between them of over 0.2 eV (0.87 on average) were 58% off, and 86% had the right sign. So rev-vdW-DF2 missed our pass mark (0.2 eV and 25%, with differences under 50% off and 85% right in sign). RPBE met it. Trends between faces are barely tested. No measured case had a halogen, a precursor or a large ligand, or was on Mo or a silicide.", "In all 26 whole reactions that were checked against tabulated enthalpies (of metal halides, carbonyls and RuO₄), all four methods put the way from the gaseous precursor to the film too far uphill, by a mean 1.6 to 1.9 eV a molecule (47% to 57% of the mean size). Their spread doesn't show this error, and how it's shared among the steps is unknown.", "A random 162 steps were searched again on PET-MAD alone, about three times as hard and from another seed. In rev-vdW-DF2 its top was over 0.1 eV lower (about 14% of a typical barrier) in 24, and that much higher in 11. Only 10 of the lower ones were converged saddles that lead to the products, and those were at most 0.5 eV lower.", "As a test of the program alone, VASP made r²SCAN+rVV10 single points on the same structures for 1099 steps of smaller fragments without spin. Its barriers differed from our DFT code's by a mean 0.004 eV (0.6% of their mean size), and by at most 0.03."], "outcome": "On the lowest proposed path DFT couldn't converge this step's saddle, so the barrier is only an estimate, which may be too high or too low. The top is no stationary point: DFT relaxed it with its reacting coordinates held where PET-MAD's path was highest, and with springs on any other bond within the adsorbate that was about to part. ", "reaction_energy_eV": {"r²SCAN+rVV10": 1.36, "optB88-vdW": 1.3, "RPBE": 1.16, "signs": "agree"}, "in_rev-vdW-DF2": {"apart": {"Hf(CH3O)(MeCp)2(NH)*": "Hf to 4 Hf and 1 N; C to 1 Hf (×2); O to 1 Hf; N to 1 Hf", "H*": "H to 1 Hf", "Hf(MeCp)2(NH)*": "Hf to 4 Hf and 1 N; C to 1 Hf (×3); N to 1 Hf", "CH3OH*": "O to 1 Hf"}, "at_the_top": {"bonds_to_the_slab_Å": {"C22–Hf(s)": [2.77], "H23–Hf(s)": [2.21], "O32–Hf(s)": [2.22], "N33–Hf(s)": [2.12], "H35–N(s)": [1.27], "H35–Hf(s)": [2.21]}, "own_bonds_Å": {"Hf1–C6": 2.54, "C2–C6": 1.5, "Hf1–C7": 2.53, "C6–C7": 1.42, "Hf1–C9": 2.48, "C7–C9": 1.43, "Hf1–C11": 2.46, "C9–C11": 1.42, "Hf1–C13": 2.45, "C6–C13": 1.43, "C11–C13": 1.43, "Hf1–C19": 2.63, "C15–C19": 1.5, "Hf1–C20": 2.49, "C19–C20": 1.42, "Hf1–C22": 2.4, "C20–C22": 1.44, "Hf1–C24": 2.42, "C22–C24": 1.44, "Hf1–C26": 2.56, "C19–C26": 1.42, "C24–C26": 1.42, "C28–O32": 1.41, "Hf1–N33": 2.04}, "bader_charge_e": -0.9, "bader_charges_e": {"Hf1": 1.81, "C2": 0.04, "C6": -0.11, "C7": -0.15, "C9": -0.18, "C11": -0.16, "C13": -0.2, "C15": 0.04, "C19": -0.1, "C20": -0.2, "C22": -0.28, "C24": -0.2, "C26": -0.14, "C28": 0.53, "O32": -1.18, "N33": -1.45}, "work_function_eV": {"clean": 2.87, "with_it": 2.68}, "d_band_centre_of_the_bonded_atoms_when_clean_eV": 1.44, "moment_of_the_cell_μB": 0.95, "largest_move_of_a_slab_atom_Å": 0.29, "wavenumbers_cm-1": "988i 28 36 44 58 60 72 79 87 99 113 115 126 137 151 154 167 181 202 265 279 286 294 310 327 330 340 358 382 390 474 593 602 606 610 627 630 665 727 746 750 760 789 802 812 827 836 847 879 921 926 961 965 1008 1014 1016 1017 1032 1034 1042 1054 1091 1091 1133 1176 1213 1217 1225 1230 1334 1341 1357 1359 1367 1368 1374 1386 1403 1424 1428 1434 1436 1441 1451 1478 1479 1482 2766 2910 2918 2924 2939 2955 2972 2979 2987 3015 3106 3118 3119 3126 3130 3138 3149 3335", "structure_Å": "Hf1 0.00 0.00 4.00; C2 -3.57 0.11 3.96; H3 -4.47 0.40 4.52; H4 -3.79 -0.85 3.47; H5 -3.40 0.86 3.17; C6 -2.38 0.00 4.87; C7 -1.79 -1.20 5.33; H8 -2.08 -2.21 5.03; C9 -0.71 -0.88 6.21; H10 -0.08 -1.59 6.74; C11 -0.66 0.54 6.31; H12 0.04 1.11 6.91; C13 -1.65 1.08 5.45; H14 -1.89 2.14 5.33; C15 2.93 0.41 6.25; H16 2.71 -0.60 6.62; H17 2.50 1.14 6.95; H18 4.02 0.54 6.27; C19 2.40 0.62 4.86; C20 2.46 -0.33 3.80; H21 2.90 -1.32 3.85; C22 1.94 0.31 2.62; H23 1.54 -0.33 1.81; C24 1.48 1.62 2.98; H25 0.91 2.31 2.37; C26 1.79 1.80 4.36; H27 1.58 2.69 4.94; C28 -1.95 3.95 2.93; H29 -2.28 4.95 2.56; H30 -2.87 3.36 3.10; H31 -1.43 4.10 3.88; O32 -1.10 3.31 1.99; N33 -0.83 -0.67 2.26; H34 -1.70 -1.19 2.45; H35 -0.62 4.15 1.18; Hf(s) 2.37 0.34 -0.12; Hf(s) -1.60 2.60 -0.05; Hf(s) -0.76 -0.47 0.16; N(s) -0.35 4.65 0.04"}}, "notes": ["Whatever has over nine atoms other than H is in a wider cell than the rest. Each energy is taken against its own cell's clean slab."], "doubts": ["Some of these results are doubtful; see the notes after them."], "notes_on_the_results": {"doubts": ["Hf(MeCp)2(NH)* has a ring that lies on the slab, and holds its Hf by only one carbon, so it's well on the way to splitting."]}, "run_times": ["a search for a fragment's poses with the learned potential PET-MAD (154 atoms): 2,157 s on 16 vCPUs (Intel Xeon).", "a search for a step's saddles with the learned potential PET-MAD (155 atoms): 4,276 s on 16 vCPUs (AMD EPYC).", "rev-vdW-DF2 search for a saddle and its ends in our DFT code, with the learned potential PET-MAD choosing the steps (155 atoms): 21,380 s on 16 vCPUs (AMD EPYC).", "rev-vdW-DF2 relaxation of a slab in our DFT code (120 atoms): 125 s on 16 vCPUs (AMD EPYC).", "a run of our DFT code that needed more memory (120 atoms): 345 s on 16 vCPUs (AMD EPYC).", "rev-vdW-DF2 single point on a slab in our DFT code, with a search for lower electronic states, 2 runs (120 to 155 atoms): 911 to 1,102 s each on 32 vCPUs (Intel Xeon).", "r²SCAN+rVV10 single point on a slab in our DFT code, with a search for lower electronic states (120 atoms): 994 s on 16 vCPUs (Intel Xeon).", "optB88-vdW single point on a slab in our DFT code, with a search for lower electronic states (120 atoms): 323 s on 16 vCPUs (Intel Xeon).", "RPBE single point on a slab in our DFT code, with a search for lower electronic states (120 atoms): 226 s on 16 vCPUs (Intel Xeon).", "rev-vdW-DF2 single point on a slab in our DFT code, with a search for lower electronic states (120 atoms): 122 s on 16 vCPUs (AMD EPYC).", "searches for saddles and their ends with a learned potential, and not DFT (155 atoms): 25 s on one shared H100.", "r²SCAN+rVV10 single point on a slab in our DFT code, with a search for lower electronic states (155 atoms): 4,107 s on 32 vCPUs (Intel Xeon).", "optB88-vdW single point on a slab in our DFT code, with a search for lower electronic states (155 atoms): 684 s on 32 vCPUs (AMD EPYC).", "RPBE single point on a slab in our DFT code, with a search for lower electronic states (155 atoms): 590 s on 32 vCPUs (Intel Xeon).", "rev-vdW-DF2 force constants of an adsorbate by finite differences in our DFT code, 6 runs (155 atoms): 3,158 to 6,387 s each on 16 vCPUs (AMD EPYC, Intel Xeon)."]}